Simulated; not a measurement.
{"what": "Modifying a surface, as before an etch: added HF, on bare GaN(10-10)", "coverage": "6 HF molecules in the cell, which is 6.1 per nm², or 1 for each (1×1) cell of the unreconstructed face", "series": "The coverage changes, through 1, 2, 3, 4, 6 and 9 in the cell.", "method": "Plane-wave PAW DFT in our DFT code, with a smooth cutoff centred on 570 eV, a Γ-centred 2×2 mesh, a dipole correction, and Gaussian smearing of 0.02 eV, extrapolated to zero. Slabs and gases were relaxed in r²SCAN+rVV10. RPBE, rev-vdW-DF2 and HSE06 are single points on the r²SCAN+rVV10 structures and lattice, and of those only rev-vdW-DF2 has dispersion. The cell keeps the untreated lattice, so a modified layer can be strained. Energies have no zero-point, thermal or spin–orbit terms, and none is a barrier. Each slab's energy had a search for lower electronic states, spin-polarised ones included (a lighter one in HSE06). Each gas is the lowest of a few shapes, in each functional's own lowest spin, which needn't be the measured ground state.", "starting_surface": "Ga₄₈N₄₈, over 98.6 Å². The slab was cut from the bulk crystal, with 4 bilayers and a bare, relaxed back. The lowest 2 are held.", "search": "Basin hopping with short anneals, on the learned potentials PET-MAD-XS and PET-MAD-S (1.6), which have no spin, tried 19,802 structures, with the added atoms on the surface, in its bonds and beneath it. The lowest structures on like materials, from other starting surfaces, at a lower coverage (repeated at other sites), at a neighbouring coverage (after a further search) and with other added elements were also tried here, first on a learned potential. The surface's own atoms could move, but none was added or lost. A structure didn't count if a molecule had come off (but for a hydride that hydrogen bonds hold), if two like added atoms had bonded, if one lay among the held atoms, or if it stood over 6 Å above the starting top. DFT calculated 16 of them and relaxed 2, with PET-MAD-S choosing the optimiser's steps. The lowest in this cell needn't be the real surface's form, nor one that it can reach.", "known_errors": "This surface's values haven't been checked against measurements. On elemental metals, r²SCAN+rVV10 overbound 14 measured adatoms by a mean 12% of their bonds (0.41 eV), and RPBE erred by 5%. Against nine measured enthalpies of reactions among main-group gases, the bare electronic energies were off by a mean 2% (0.16 eV) in r²SCAN+rVV10, 8% in RPBE, 5% in rev-vdW-DF2 and 2% in HSE06. Against four of tungsten's fluorides, which also lack spin–orbit coupling, r²SCAN+rVV10 overbound by a mean 7% (0.9 eV). Removal energies haven't been checked against measurements, and aren't etch rates. They can jump by several eV between coverages, with how well the hole heals. Of about 1,600 whose remaining atoms another calculation also reached, a fifth were over 10% lower with the rest in its lowest known form. RPBE's removal energies can be far below the others'. In one test each on Si, TiN and HfO₂, relaxing the slabs in RPBE at its own volume raised them by 1, 5 and 19% (up to 0.65 eV), which closed under a fifth of that difference. A second search, twice as hard and from another seed, ended over 0.05 eV a cell above or below the first in 3 of 78 plain overlayers, and in 33 of 76 rebuilt layers. Those 33 differed by a median 3% of the mean reaction energy (0.04 eV), and four by over 10%. On the same structures and one k-point, VASP differed from our DFT code by a mean 0.7% in both 173 reaction energies (0.01 eV) and 100 removal energies (0.03 eV).", "lowest_structure_in_r²SCAN+rVV10": "The added atoms lie on the surface, and break none of its back bonds. Still whole: 0 of the 6 HF.", "reaction_energies_eV (negative is downhill)": [{"reaction": "HF(g) → HF(surface, split or whole)", "mean_from_the_starting_surface": {"r²SCAN+rVV10": -2.85, "RPBE": -2.25, "rev-vdW-DF2": -2.57, "HSE06": -2.62}, "methods_on_its_sign": "they agree", "mean_from_4_to_6_in_the_cell": {"r²SCAN+rVV10": -2.66, "RPBE": -2.03, "rev-vdW-DF2": -2.39, "HSE06": -2.4}}], "taking_off_an_atom": {"about": "The energy to take one atom of the surface into the gas, alone or with ligands from within 5 Å. PET-MAD-S ranked up to 12 unlike atoms that have enough within that reach, mostly with only their own and the nearest others, and DFT relaxed what the easiest of those left behind. That had no further search, so each value is an upper bound on its reaction's energy in this cell. A lone atom was taken from a modified site. Bonds and moves are net changes, since a like atom can drop into the hole. Only these products were tried.", "from_this_surface": [{"leaves_as": "GaF₃(g)", "its_unpaired_electrons_in_r²SCAN+rVV10": 0, "energy_eV": {"r²SCAN+rVV10": 7.24, "RPBE": 5.39, "rev-vdW-DF2": 6.57, "HSE06": 6.49}, "methods_on_the_sign": "they agree", "bonds_cut": {"Ga–N": 3, "Ga–F": 2}, "its_ligands": "It had 1 of its 3 ligands, and took 2 from other atoms.", "atoms_tried": 2, "largest_move_of_the_rest_Å": 0.38}, {"leaves_as": "NH₃(g)", "its_unpaired_electrons_in_r²SCAN+rVV10": 0, "energy_eV": {"r²SCAN+rVV10": 5.77, "RPBE": 4.68, "rev-vdW-DF2": 5.38, "HSE06": 5.54}, "methods_on_the_sign": "they agree", "bonds_cut": {"Ga–N": 3, "N–H": 2}, "net_bonds_gained_by_the_rest": {"Ga–F": 2}, "its_ligands": "It had 1 of its 3 ligands, and took 2 from other atoms.", "atoms_tried": 2, "largest_move_of_the_rest_Å": 3.14}]}, "the_modified_layer": {"about": "All in r²SCAN+rVV10, as means over each group. For the surface's own atoms, two numbers are the values before and after the modification. Bonds are judged by distance. A back bond joins two of the starting surface's atoms, other than H and terminal groups, and counts as broken once it's 25% longer or another atom has gone into it. ICOHP (more negative for a stronger covalent bond, and not a bond energy) and the bond order ICOBI come from our DFT code's own, still provisional projection, and compare only between bonds of the same elements. Bader's charges are left out where their basins are in doubt. Löwdin's depend on the projection, and show only trends.", "added_atoms": [{"atoms": "6 F, bonded to 1 Ga", "height_over_those_Å": 1.59, "Bader_charge_e": -0.75, "Löwdin_charge_e": -0.5, "F–Ga": {"length_Å": 1.768, "ICOHP_eV": -7.02, "ICOBI": 0.65}}, {"atoms": "6 H, bonded to 1 N", "height_over_those_Å": 0.95, "Bader_charge_e": 0.44, "Löwdin_charge_e": 0.35, "H–N": {"length_Å": 1.026, "ICOHP_eV": -8.72, "ICOBI": 0.83}}], "lowest_and_highest_added_atom_over_the_starting_top_Å": [0.94, 1.59], "mean_distance_to_the_nearest_like_added_atom_Å": {"H": 3.18, "F": 3.18}, "the_surface's_atoms": [{"atoms": "6 Ga, bonded to 1 F of the added atoms", "rise_Å": 0.25, "Bader_charge_e": [1.55, 1.8], "change_of_Löwdin_charge_e": 0.13, "back_bonds_an_atom": {"before": 3.0, "kept": 3.0}, "kept_back_bonds": {"to": "N", "length_Å": [1.867, 1.938], "ICOHP_eV": [-6.69, -5.58], "ICOBI": [0.85, 0.645]}}, {"atoms": "6 N, bonded to 1 H of the added atoms", "rise_Å": -0.01, "Bader_charge_e": [-1.59, -1.51], "change_of_Löwdin_charge_e": 0.04, "back_bonds_an_atom": {"before": 3.0, "kept": 3.0}, "kept_back_bonds": {"to": "Ga", "length_Å": [1.858, 1.941], "ICOHP_eV": [-7.05, -5.64], "ICOBI": [0.867, 0.654]}}], "broken_back_bonds_in_the_cell": 0}, "levels_eV": {"about": "The edges are the highest filled and lowest empty levels on the mesh, from the vacuum over the top face. The whole slab's are often states of its untreated back, so the upper half's take only levels with a third or more of their weight above about the starting slab's middle, and can jump by 1 eV or more as a level crosses that share. They are a thin slab's, which may be surface states, and aren't the bulk's ionisation energy or electron affinity.", "edges": {"r²SCAN+rVV10": {"before": {"whole_slab": [-5.87, -3.91], "upper_half": [-5.87, -3.91]}, "after": {"whole_slab": [-7.85, -5.65], "upper_half": [-8.17, -4.51]}}, "HSE06": {"before": {"whole_slab": [-6.27, -3.46], "upper_half": [-6.27, -3.46]}, "after": {"whole_slab": [-8.47, -5.41], "upper_half": [-8.78, -4.24]}}}, "rise_of_the_vacuum_level_over_the_held_atoms'_potential": {"r²SCAN+rVV10": 1.93, "RPBE": 1.93, "rev-vdW-DF2": 1.81, "HSE06": 2.15}}, "other_structures": {"others_that_r²SCAN+rVV10_relaxed_to_within_0.01_to_0.2_eV_a_cell": 0, "some_with_other_sites_or_bonds (which needn't be the next lowest)": [{"r²SCAN+rVV10_energy_above_this_one_eV_a_cell": 1.51, "added_atoms": "6 F bonded to 1 Ga; 6 H bonded to 1 N. Broken bonds of the surface's own: 2. New ones: 2."}]}, "structure": {"about": "Relaxed in r²SCAN+rVV10, in Cartesian Å, and without its 48 deepest atoms.", "cell": [[10.845, 0.0, 0.0], [-4.937, 9.095, 0.0], [0.0, 0.0, 29.0]], "added": ["F 0.86 8.40 12.73", "F 6.12 5.37 12.73", "F 3.33 3.86 12.73", "F 8.59 0.83 12.73", "F 0.54 2.34 12.73", "F -1.93 6.89 12.73", "H 7.12 3.54 12.08", "H -0.94 5.05 12.08", "H 1.86 6.57 12.08", "H 1.53 0.50 12.08", "H 4.65 8.08 12.08", "H 4.33 2.02 12.08"], "others": ["Ga 0.17 3.01 11.13", "Ga 0.49 9.08 11.13", "Ga 2.96 4.53 11.13", "Ga 8.22 1.50 11.13", "Ga -2.30 7.56 11.13", "Ga 5.76 6.05 11.13", "N -0.75 4.72 11.12", "N 4.51 1.69 11.12", "N 7.30 3.20 11.12", "N 2.04 6.23 11.12", "N 4.83 7.75 11.12", "N 1.71 0.17 11.12", "Ga -2.48 4.57 10.25", "Ga 0.31 6.09 10.25", "Ga 3.10 7.60 10.25", "Ga 5.57 3.05 10.25", "Ga 10.83 0.02 10.25", "Ga 2.78 1.54 10.25", "N 7.12 0.20 10.21", "N 9.91 1.72 10.21", "N -0.61 7.78 10.21", "N 1.86 3.23 10.21", "N 4.65 4.75 10.21", "N 7.44 6.27 10.21", "N -2.17 3.99 8.41", "N 5.88 2.48 8.41", "N 6.21 8.54 8.41", "N 3.09 0.96 8.41", "N 0.62 5.51 8.41", "N 3.42 7.03 8.41", "Ga -1.24 2.28 8.38", "Ga 6.82 0.76 8.38", "Ga 7.14 6.83 8.38", "Ga -0.91 8.34 8.38", "Ga 1.56 3.79 8.38", "Ga 4.35 5.31 8.38", "Ga 6.97 3.80 7.50", "Ga -1.08 5.32 7.50", "Ga 1.71 6.83 7.50", "Ga 4.18 2.29 7.50", "Ga 4.51 8.35 7.49", "Ga 1.39 0.77 7.49", "N 6.05 5.51 7.47", "N 8.51 0.96 7.47", "N -2.01 7.03 7.47", "N 0.46 2.48 7.47", "N 0.78 8.54 7.47", "N 3.25 4.00 7.47"]}, "run_times": ["r²SCAN+rVV10 relaxation of the starting surface in our DFT code, with other functionals' single points (96 atoms): 776 s on 16 vCPUs (AMD EPYC).", "r²SCAN+rVV10 relaxations of a gas in our DFT code, with other functionals' single points, 3 runs (2 to 4 atoms): 56 to 1,851 s each on 8 vCPUs (AMD EPYC, Intel Xeon).", "relaxations with the treatment undone, on the learned potential PET-MAD-S (1.6): 37 s on 16 vCPUs (AMD EPYC).", "HSE06 single points in our DFT code, from r²SCAN+rVV10's states, 2 runs (96 to 108 atoms): 29 to 88 s each on one H100.", "basin hopping on the learned potentials PET-MAD-XS and PET-MAD-S (1.6), 3 runs (108 atoms): 2,241 to 3,153 s each on 16 vCPUs (AMD EPYC, Intel Xeon).", "r²SCAN+rVV10 relaxations of a coverage's candidates in our DFT code, with other functionals' single points (108 atoms): 707 s on 16 vCPUs (AMD EPYC).", "relaxations with a learned potential, and not DFT, 4 runs (108 atoms): 1 to 2 s each on one shared H100.", "r²SCAN+rVV10 relaxations of the surfaces that products leave behind, in our DFT code, with other functionals' single points (104 atoms): 1,719 s on 16 vCPUs (Intel Xeon)."]}